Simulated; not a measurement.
{"formula": "Sc2Ag3Ga2", "space_group": "Cmmm", "property": "Bader charges", "method": {"name": "r²SCAN, with Bader's analysis of the density", "program": "our DFT code", "known_error": "In our tests on over 100 crystals, our DFT code's and VASP's mean charges of an element differed by 0.01 e in the median, and by about 0.3 e at most, in perchlorates, where our DFT code's match a calculation with all the electrons."}, "notes": ["Sites are numbered by element in the order of the structure's list, and are given only where an element's atoms differ by 0.05 e or more.", "A Bader charge is not an oxidation state: in a salt it's usually smaller, and in an alloy it also counts how the atoms share the space.", "Our own script averages the atoms' charges, and gives any maximum of the density on a bond between two like atoms of a non-metal or metalloid to those atoms.", "Electrons between the atoms, as in an electride, count as an atom's unless the density has a maximum there."], "values": {"mean_charges_e": {"Sc": 1.46, "Ag": -0.39, "Ga": -0.87}, "charges_of_unlike_sites_e": {"Ag1": -0.27, "Ag2": -0.45}, "mean_basin_volumes_Å3": {"Sc": 12.0, "Ag": 21.1, "Ga": 20.1}}, "structure": {"cell": {"a": 4.099, "b": 18.973, "c": 3.274}, "sites": [["Sc", "4i", 0, 0.1586, 0], ["Ag", "2a", 0, 0, 0], ["Ag", "4j", 0, 0.4283, 0.5], ["Ga", "4j", 0, 0.2875, 0.5]], "relaxed_in": "r²SCAN", "starting_structure": "a calculated one from the Alexandria database"}, "ground_state": {"method": "r²SCAN", "program": "our DFT code", "energy_above_hull_meV_per_atom": 60, "magnetic_order": "none"}, "run_times": {"this_property": ["Our DFT code, r²SCAN single point with Bader charges (7 atoms, 704 k-points): 30 s on 4 vCPUs (AMD EPYC)."]}}